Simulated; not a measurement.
{"formula": "Na2I3Br6", "space_group": "C2/c", "property": "electric field gradients and quadrupole couplings", "method": {"name": "r²SCAN+rVV10", "program": "dft", "known_error": "In our tests on 74 crystals, 83 quadrupole couplings of various elements lay typically 10% from the measured ones, and within 25% four times in five, though small ones can be far off."}, "notes": ["The gradients are for atoms at rest. Vzz is the tensor's principal value of largest size. A coupling is the size of eQVzz/h, for the isotope's tabulated quadrupole moment Q (Stone, IAEA, INDC(NDS)-0833, 2021). A site's number counts its element's sites in the structure's order.", "Spin–orbit coupling is left out, which can move the gradients at and beside I. In our tests it moved some heavy elements' by next to nothing, and Bi's in Bi₂Se₃ by over half."], "caution": "The crystal's structure or ground state is in some doubt; see the notes after the results.", "structure": {"cell": {"a": 11.598, "b": 7.748, "c": 17.209, "beta": 102.75}, "sites": [["Na", "8f", 0.0817, 0.253, 0.0032], ["I", "4e", 0, 0.0629, 0.25], ["I", "8f", 0.1676, 0.4367, 0.7538], ["Br", "8f", 0.0645, 0.0657, 0.4095], ["Br", "8f", 0.1222, 0.4251, 0.5937], ["Br", "8f", 0.2197, 0.4607, 0.9132]], "relaxed_in": "r²SCAN+rVV10", "starting_structure": "a calculated one from the Alexandria database"}, "values": {"sites": {"Na": {"Vzz_1e21_V_per_m2": -0.26, "asymmetry": 0.49, "isotope": "23Na", "quadrupole_coupling_size_MHz": 0.657, "highest_NQR_line_MHz": 0.342}, "I1": {"Vzz_1e21_V_per_m2": 150, "asymmetry": 0.39, "isotope": "127I", "quadrupole_coupling_size_MHz": 2493, "highest_NQR_line_MHz": 727}, "I2": {"Vzz_1e21_V_per_m2": 150, "asymmetry": 0.38, "isotope": "127I", "quadrupole_coupling_size_MHz": 2495, "highest_NQR_line_MHz": 728}, "Br1": {"Vzz_1e21_V_per_m2": 42.8, "asymmetry": 0.18, "Vzz_axis": "towards a neighbouring I", "isotope": "79Br", "quadrupole_coupling_size_MHz": 320, "highest_NQR_line_MHz": 161}, "Br2": {"Vzz_1e21_V_per_m2": 42.4, "asymmetry": 0.15, "Vzz_axis": "towards a neighbouring I", "isotope": "79Br", "quadrupole_coupling_size_MHz": 317, "highest_NQR_line_MHz": 159}, "Br3": {"Vzz_1e21_V_per_m2": 44.0, "asymmetry": 0.21, "Vzz_axis": "towards a neighbouring I", "isotope": "79Br", "quadrupole_coupling_size_MHz": 328, "highest_NQR_line_MHz": 165}}}, "ground_state": {"method": "r²SCAN+rVV10", "program": "dft", "energy_above_hull_meV_per_atom": 48, "magnetic_order": "none"}, "notes_on_the_results": {"notes": ["By Löwdin's projections, Br1's p orbital along the axis of Vzz holds 1.52 electrons, and the two across it 1.93 each on average; Br2's p orbital along the axis of Vzz holds 1.53 electrons, and the two across it 1.93 each on average; Br3's p orbital along the axis of Vzz holds 1.52 electrons, and the two across it 1.93 each on average. These counts move charge from anions to cations, so they compare only between sites with like neighbours, and to about 0.03 electron. In our tests such counts followed large changes of a gradient, but not always those of about 10%.", "At Na, I1 and I2, a coarser mesh of k-points may change the gradient by up to a quarter, or by 0.04 × 10²¹ V/m² where it is small.", "The remaining notes are on the crystal's structure and ground state.", "The ground state's Fermi level lies about 0.4 eV below a gap of about 1.0 eV, with 2 holes between them for every 22 atoms.", "In our runs, under 1% of the halogen-rich crystals that began from a measured structure were metals without moments. So the real crystal may distort, split its valences or take moments, and have a gap, though HSE06 seldom opened one in such a metal's own structure."]}, "run_times": {"this_property": ["r²SCAN+rVV10 single point with electric field gradients, 2 runs (22 atoms): 44 s (300 k-points) and 62 s (147 k-points) on 16 vCPUs (Intel Xeon).", "r²SCAN+rVV10 single point (22 atoms, 147 k-points): 65 s on 16 vCPUs (Intel Xeon).", "Together these used 46 vCPU-minutes."]}}